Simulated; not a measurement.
{"formula": "TiFeNi2", "space_group": "P4/mmm", "property": "optical response and colour of a metal", "method": {"name": "r²SCAN", "program": "dft", "known_error": "In our tests on 21 metals, its reflectance near 633 nm missed the measured one by 4 percentage points in the median, but by 19 to 28 in copper, TiN and AuAl₂, and in an earlier test by 38 in VN."}, "notes": ["The spectrum is that of independent particles, without local fields or spin–orbit coupling. The free electrons' damping isn't calculated, but taken as 0.1 eV. The transitions between bands are smeared by 0.1 eV, and their lifetimes, which would smooth peaks and dips, are left out.", "A reflectance is a flat surface's at normal incidence, and the colour is that of its mirror reflection in daylight. They and ε are means over polarisations. The film is free-standing and has that mean ε, and the sunlight is AM1.5G. The sphere is far smaller than the wavelength, and a value for a range is a mean over photon energy. The dip is the lowest clear local minimum from 390 to 750 nm, and its place is only rough.", "These are the figures of the magnetic order that is given, and can change much with that order. The plasma energy and colour can be far off if the moments are false.", "The lowest plasmon is taken as the first energy at which ε₁ rises through zero with an ε₂ under 2, or under 5 if that zero is sharp. The strongest peak of energy loss can lie far higher. Over 8 eV ε₁ often grazes zero, so the plasmon can be many eV wide, and another zero could have counted. Its energy hasn't been tested against measurement.", "The remaining notes are on the crystal's structure and ground state.", "r²SCAN puts the magnetic metals Cr, Fe and Co too low in energy beside many of their compounds, so one that has been made can seem unstable, most of all where that element is among its competing phases.", "r²SCAN can give a metal moments that are too large, or that the real one lacks, and can choose the wrong order."], "values": {"unscreened_plasma_energy_of_free_electrons_eV": 3.76, "least_unscreened_plasma_energy_over_polarisations_eV": 3.69, "polarisation_of_plasmon_and_onset": "none, as they are those of the mean ε", "lowest_plasmon_eV": 13.38, "interband_onset_eV": null, "reflectance_percent": {"450 nm": 60, "550 nm": 65, "633 nm": 63, "650 nm": 63}, "permittivity_at_633_nm": {"ε1": 7.3, "ε2": 43}, "dip_in_reflectance": {"wavelength_nm": 420, "reflectance_percent": 58}, "interband_ε2": {"0.5 eV": 24, "0.75 eV": 31, "1 eV": 28, "1.25 eV": 32, "1.5 eV": 41, "2 eV": 43, "3 eV": 23, "5 eV": 8.9}, "colour_CIELAB": {"L*": 84, "a*": -2, "b*": 4, "C*": 4}, "sunlight_absorbed_by_an_opaque_piece_percent": 39, "daylight_through_a_10_nm_film_percent": 11, "width_of_hyperbolic_range_eV": 0.0, "absorption_of_a_small_sphere_in_water_um2_per_um3": {"400 to 700 nm": 9.1, "700 to 1350 nm": 2.6}, "mean_interband_ε2_from_800_to_2500_nm": 31}, "structure": {"cell": {"a": 3.587, "c": 3.657}, "sites": [["Ti", "1a", 0, 0, 0], ["Fe", "1c", 0.5, 0.5, 0], ["Ni", "2e", 0, 0.5, 0.5]], "relaxed_in": "r²SCAN", "starting_structure": "a calculated one from the Alexandria database"}, "ground_state": {"method": "r²SCAN", "program": "dft", "energy_above_hull_meV_per_atom": 68, "magnetic_order": "ferrimagnetic"}, "notes_on_the_results": {"notes": ["The free electrons' plasma energy is 3.76 eV (3.7 across c and 3.9 along c). The mean ε₁ first rises through zero at 0.52 eV, but with an ε₂ of 34 that is too damped to count as a plasmon. The lowest zero that is sharp, or has little loss, is the plasmon at 13.38 eV.", "Up to 8 eV, the mean ε₂ of the transitions between bands has a local peak of 43 at 1.7 eV. It is already over 1 at 0.3 eV, the lowest energy that is looked at, so no onset is given. A clear window, in which it stays under 1 just above the plasmon, is looked for only where the plasmon lies under 5 eV.", "At 633 nm, depending on the polarisation, it reflects 64% across c and 62% along c, a contrast of 2 points.", "The absorption of a small sphere of it in water has no strong, clear peak between 0.5 and 5 eV, but rises to 55 μm² per μm³ by 5 eV. The sphere's plasmon needs ε₁ near −3.5 and a small ε₂.", "From 2.76 eV to 2.96 eV, ε₁ is negative for one polarisation and positive for another, and that is the widest of several such stretches. But to count as hyperbolic it has to be larger in size than ε₂ in both, and no such range is 0.05 eV wide. Within that stretch it comes nearest at 2.84 eV, where ε is −5.2 + 22i across c and 0.60 + 23i along c."]}, "run_times": {"this_property": ["r²SCAN single point with independent-particle optics (4 atoms, 4,394 k-points, 69 bands, k·p interpolation between the k-points, spin-polarised): 6.4 min on 4 vCPUs (Intel Xeon)."]}}